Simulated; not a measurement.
{"formula": "Mo5CrSi2", "space_group": "P-4m2", "property": "magnetic ground state among collinear orders", "method": {"name": "r²SCAN", "program": "dft", "known_error": "On metals of V to Ni other than oxides and halides in our tests, it told rightly whether a magnet has a net moment or is an antiferromagnet in 82 of 96, made strong magnets' net moments 14% too large on average, and gave moments to 13 of 22 that have no magnetic order. Its competing phases and elements may have used any of our builds. Put on one zero, their energies agreed within 0.13 meV per atom in nine of ten, but about one magnetic run in fifty ended in another state."}, "notes": ["The moments are spins alone, and a site's is that within a sphere whose radius is about 0.4 of its atom's shortest bond.", "A label such as Mo1 counts that element's sites, in the structure's order.", "The polarisation is averaged over about 0.1 eV.", "Moments that are too large can reverse the polarisation's sign, as they do in iron.", "r²SCAN puts the magnetic metals Cr, Fe and Co too low in energy beside many of their compounds, so one that has been made can seem unstable, most of all where that element is among its competing phases.", "In our tests r²SCAN made most magnetic metals' net moments too large, a few by over half. A weak moment can be several times too large, and even a large one may not be real."], "caution": "Some of these results are doubtful; see the notes after them.", "structure": {"cell": {"a": 4.866, "c": 4.782}, "sites": [["Mo", "1a", 0, 0, 0], ["Mo", "4k", 0.2485, 0.5, 0.2494], ["Cr", "1d", 0, 0, 0.5], ["Si", "2g", 0, 0.5, 0.7435]], "relaxed_in": "r²SCAN", "starting_structure": "a calculated one from the Open Quantum Materials Database"}, "values": {"magnetic_order": "ferromagnetic", "kind_of_order_is_decided_in_this_method": true, "net_moment_μB_per_formula_unit": 0.7, "magnetisation_T": 0.073, "site_moments_μB": {"Mo1": -0.26, "Mo2": -0.04, "Cr": 1.26}, "spin_polarisation_at_fermi_level_percent": 6, "list_of_orders": [{"order": "parallel spins", "energy_meV_per_magnetic_atom": 0}, {"order": "spins opposed in none of the Cr–Cr pairs at 4.78 Å and half at 4.87 Å", "energy_meV_per_magnetic_atom": 4.4}, {"order": "spins opposed in none of the Cr–Cr pairs at 4.78 Å and all at 4.87 Å", "energy_meV_per_magnetic_atom": 9.2}, {"order": "spins opposed in half of the Cr–Cr pairs at 4.78 Å and none at 4.87 Å (0.8 μB on Cr)", "energy_meV_per_magnetic_atom": 22}, {"order": "spins opposed in all of the Cr–Cr pairs at 4.78 Å and none at 4.87 Å (0.4 μB on Cr)", "energy_meV_per_magnetic_atom": 28}]}, "ground_state": {"method": "r²SCAN", "program": "dft", "energy_above_hull_meV_per_atom": 41}, "notes_on_the_results": {"notes": ["By their coarse meshes of k-points, the list's energies can be several meV off.", "The opposed moments on Mo are too small to count in the order's name, and over 0.5 μB they would make it ferrimagnetic.", "No state is clearly lower than this one, of those found from 12 collinear starts. The list's distances and energies, per Cr, are from rougher runs with fewer k-points, on the structure relaxed from parallel spins. With the two compared states relaxed and with the full k-points, the best other state lies 6.0 meV per Cr higher. The list leaves out the state without moments, which lies at +27."]}}